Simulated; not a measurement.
{"formula": "Co3RhAl4", "space_group": "P4/mmm", "property": "magnetic ground state among collinear orders", "method": {"name": "r²SCAN", "program": "dft", "known_error": "On metals of V to Ni other than oxides and halides in our tests, it told rightly whether a magnet has a net moment or is an antiferromagnet in 82 of 96, made strong magnets' net moments 14% too large on average, and gave moments to 13 of 22 that have no magnetic order. Its competing phases and elements may have used any of our builds. Put on one zero, their energies agreed within 0.13 meV per atom in nine of ten, but about one magnetic run in fifty ended in another state."}, "notes": ["The moments are spins alone, and a site's is that within a sphere whose radius is about 0.4 of its atom's shortest bond.", "A label such as Co1 counts that element's sites, in the structure's order.", "The polarisation is averaged over about 0.1 eV.", "Moments that are too large can reverse the polarisation's sign, as they do in iron.", "r²SCAN puts the magnetic metals Cr, Fe and Co too low in energy beside many of their compounds, so one that has been made can seem unstable, most of all where that element is among its competing phases.", "In our tests r²SCAN made most magnetic metals' net moments too large, a few by over half. A weak moment can be several times too large, and even a large one may not be real."], "caution": "Some of these results are doubtful; see the notes after them.", "values": {"magnetic_order": "ferrimagnetic", "kind_of_order_is_decided_in_this_method": false, "net_moment_μB_per_formula_unit": 0.26, "magnetisation_T": 0.033, "site_moments_μB": {"Co1": -0.64, "Co2": 0.57, "Rh": -0.09}, "spin_polarisation_at_fermi_level_percent": 17, "list_of_orders": [{"order": "the ground state's order (spins opposed in all of the Co1–Co2 pairs at 2.78 Å, none of the Co1–Co1 pairs at 2.89 Å and none of the Co2–Co2 pairs at 5.82 Å)", "energy_meV_per_magnetic_atom": 0}, {"order": "spins opposed in all of the Co1–Co2 pairs at 2.78 Å, none of the Co1–Co1 pairs at 2.89 Å and all of the Co2–Co2 pairs at 5.82 Å", "energy_meV_per_magnetic_atom": 0.1}, {"order": "spins opposed in all of the Co1–Co2 pairs at 2.78 Å, half of the Co1–Co1 pairs at 2.89 Å and none of the Co2–Co2 pairs at 5.82 Å", "energy_meV_per_magnetic_atom": 9.1}]}, "structure": {"cell": {"a": 2.887, "c": 11.376}, "sites": [["Co", "1a", 0, 0, 0], ["Co", "2g", 0, 0, 0.2441], ["Rh", "1b", 0, 0, 0.5], ["Al", "2h", 0.5, 0.5, 0.1219], ["Al", "2h", 0.5, 0.5, 0.3645]], "relaxed_in": "r²SCAN", "starting_structure": "a calculated one from the Alexandria database"}, "ground_state": {"method": "r²SCAN", "program": "dft", "energy_above_hull_meV_per_atom": 7}, "notes_on_the_results": {"notes": ["Another order lies about as low in the rougher runs, and the net moment is small, so the kind of order isn't decided.", "By their coarse meshes of k-points, the list's energies can be several meV off.", "Spins are opposed in all of the Co1–Co2 pairs at 2.78 Å and in none of the Co1–Co1 pairs at 2.89 Å.", "This is the lowest state found from 14 collinear starts. The list's distances and energies, per Co, are from rougher runs with fewer k-points, on the structure relaxed from parallel spins. Some spins of a parallel start turned over by themselves, so there is no relaxed parallel state to compare with. The list leaves out further states, from +9.3 up."]}}